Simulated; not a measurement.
{"material": "amorphous SiO₂/largely crystalline HfO₂ with an oxide layer of 50% Gd and 50% Y", "family": "dipole layers between amorphous silica and largely crystalline hafnia", "design": {"dopant": "Y", "codopant": "Gd", "share": 50}, "added_cations_1e14_per_cm2": {"Gd": 3.63, "Y": 3.63}, "method": "Learned potentials made this structure. NEP89 quenched the two films, and PET-MAD relaxed them, and then, with every mass set to 25 u, melted the middle of the stack at 5000 K, held it at 3200 K for 4.5 ps, cooled it to 1400 K in 9 ps and then to 100 K, and relaxed it. r²SCAN in VASP at 420 eV (PAW, Γ point, dipole correction) then relaxed it for up to 12 steps, towards 0.12 eV/Å. Atoms tagged 0 stayed where the potentials put them, and those tagged 2 moved as one body. A threshold shift is the vacuum step of a blank, which is the same stack with a layer of HfO₂, less this stack's. The learned potential is poor for open 4f shells, so it melted Y in place of Gd, and only the DFT relaxation tells the two apart. There Gd is trivalent, with its 4f electrons held in the core, so their levels are left out of the gap. Our DFT code has no PAW file of Eu, Gd or Yb with 4f in the core, so VASP calculated these cells. The undoped ones are our DFT code's.", "check_against_measurements": "This method missed its check: for six elements, differences between mean shifts were 0.32 V off, where 0.25 was allowed and predicting no change gives 0.44. That supports a large change's direction, and not its size. The other quantities are unchecked. Measured with Gd alone, in other stacks: about −0.35 V from a cap of unknown dose, though +0.11 V without the gate's silicon overlayer (Caraveo-Frescas et al., Applied Physics Letters, 2012). Measured with Y alone, in other stacks: −0.14 V for 0.1 nm of its oxide, and −0.22 V for 0.7 nm (Zheng et al., IEEE Transactions on Electron Devices, 2022).", "limits": "There is no silicon channel, gate metal or fixed charge, and the layer was put at the interface by hand. The potentials have no explicit long-range electrostatics. PET-MAD's energies favour large dipoles more than r²SCAN's do, so it probably exaggerates differences between layers. The slab's free faces can set its gap. The melt's height is fixed by an assumed volume for each oxide, which the added thickness mostly repeats.", "note": "This is one small glass. Its step scatters from glass to glass by 0.6 to 1.2 V, depending on the layer, so only the mean of many is a prediction. A state's shares are of its weight inside VASP's PAW spheres, and another division would give other shares.", "zero_of_the_shifts": "The blank only adds HfO₂ to HfO₂, which should shift nothing, yet its vacuum step lies 0.26 ± 0.05 V from that of the stack with no layer, for an unknown cause. So the zero of these shifts is unsure by about that much, and those from the blank were mostly more negative than the measured ones.", "threshold_shift_of_all_cells_V": {"mean": -0.5, "standard_error": 0.072, "cells": 128, "mean_from_the_stack_with_no_layer": -0.236}, "r2SCAN": {"vacuum_step_hafnia_less_silica_eV": -1.0, "slab_gap_eV": 4.181, "highest_filled_state_shares": {"Si": 0.0, "O": 0.94, "Hf": 0.06, "Gd": 0.0, "Y": 0.0}, "lowest_empty_state_shares": {"Si": 0.01, "O": 0.22, "Hf": 0.57, "Gd": 0.16, "Y": 0.05}, "threshold_shift_V": -1.082, "largest_force_left_eV_per_angstrom": 0.105, "dopants": {"Gd": {"effective_coordination_number": 5.09, "oxygen_bond_angstrom": 2.281, "share_of_its_oxygens_on_Si": 0.48, "share_of_its_oxygens_on_Hf": 0.57}, "Y": {"effective_coordination_number": 5.52, "oxygen_bond_angstrom": 2.261, "share_of_its_oxygens_on_Si": 0.5, "share_of_its_oxygens_on_Hf": 0.56}}, "Si_O_Si_bridges": 41, "oxygens_on_one_Si": 14, "O_O_bonds": 0}, "structure_from_the_learned_potentials": {"cell_angstrom": [10.5, 10.5, 29.0], "elements": "Si Si Si O O Si O Si O O O O O Si O Si O Si O O O Si O O Si O O O O O Si Si Si O Si Si O Si O O O O Si O Si O O O O O Si Si O O O Si Si O O O Si O O Si O O O O O O O O Hf O O O Hf O O O O O O O O O O O Hf Hf O O O O Hf O Hf Hf Hf Hf Hf O O O O Hf O Hf O Hf Hf O O O O Hf O O Hf O Hf Hf Hf O O Hf Hf O Hf Hf O O O O Hf O O O O O O O O O O O Gd O O O Y Y O O O O O Gd Y O Gd Y O Gd", "tags": "10000010011110101010001000001111110011000001101000111111111011110110100012221221221222211111122111212121121212221121112221122111221221211122122111111111111111111111", "positions_angstrom": [[1.353, 5.958, 13.516], [4.351, 6.326, 8.717], [2.448, 8.462, 7.868], [2.838, 4.144, 6.028], [7.627, 9.33, 5.17], [5.653, 1.527, 7.617], [4.841, 0.991, 8.904], [7.677, 0.293, 5.865], [6.146, 0.677, 6.298], [0.982, 1.748, 15.051], [9.91, 8.004, 10.398], [4.024, 6.406, 10.271], [2.754, 9.668, 12.839], [7.079, 5.138, 5.97], [9.053, 1.123, 9.577], [1.261, 4.443, 6.278], [4.854, 3.135, 15.169], [0.442, 7.311, 6.219], [9.264, 1.702, 13.672], [1.574, 8.473, 6.485], [0.241, 3.421, 5.477], [9.214, 2.897, 5.793], [9.235, 4.733, 12.061], [8.537, 1.519, 5.134], [8.112, 7.9, 5.8], [5.745, 7.101, 8.559], [7.882, 7.853, 7.421], [10.353, 6.924, 7.67], [0.278, 3.31, 10.212], [0.02, 6.856, 13.457], [0.283, 7.143, 9.26], [8.571, 0.226, 10.808], [8.323, 7.953, 10.787], [0.516, 5.835, 10.185], [7.291, 6.694, 8.41], [4.309, 4.074, 6.706], [7.842, 10.039, 13.828], [7.446, 8.482, 13.736], [3.362, 9.729, 8.216], [4.557, 2.524, 7.019], [8.149, 4.062, 5.409], [8.451, 0.153, 7.282], [8.473, 1.536, 8.151], [7.713, 9.382, 10.351], [3.25, 0.687, 9.071], [7.405, 5.312, 7.562], [1.495, 8.221, 9.187], [3.285, 7.091, 7.782], [7.002, 2.208, 8.221], [9.685, 7.836, 5.366], [7.822, 1.056, 13.289], [0.064, 4.589, 11.204], [7.881, 6.67, 9.906], [5.146, 3.896, 12.649], [7.548, 1.13, 11.704], [0.268, 1.044, 13.797], [2.826, 0.694, 12.277], [9.781, 10.239, 11.729], [3.036, 0.544, 10.678], [4.376, 4.826, 8.141], [5.092, 2.648, 13.617], [8.113, 7.717, 12.387], [2.763, 3.795, 10.009], [1.539, 3.31, 9.112], [0.984, 4.418, 7.898], [2.08, 1.779, 8.583], [6.509, 1.777, 13.981], [9.368, 2.627, 7.391], [5.877, 8.368, 13.625], [7.318, 6.586, 5.236], [1.026, 5.926, 5.64], [5.529, 4.662, 5.781], [0.624, 9.868, 19.726], [3.716, 6.4, 22.044], [6.203, 1.154, 23.803], [3.716, 9.9, 22.045], [6.565, 2.883, 19.691], [6.245, 6.4, 21.846], [0.998, 6.396, 21.867], [4.966, 6.009, 18.056], [6.202, 4.652, 23.8], [3.403, 1.146, 23.864], [4.947, 1.183, 20.238], [8.643, 8.148, 23.866], [0.957, 4.647, 23.823], [6.203, 8.157, 23.796], [8.972, 2.893, 22.051], [1.627, 5.529, 15.05], [6.047, 9.83, 19.598], [2.306, 6.736, 16.655], [5.035, 8.111, 20.22], [10.301, 4.774, 20.313], [2.666, 8.568, 15.929], [6.245, 9.907, 21.842], [2.254, 6.397, 23.446], [7.394, 0.92, 19.44], [3.461, 4.75, 18.947], [8.822, 1.129, 17.96], [10.09, 1.145, 22.346], [0.322, 3.013, 19.517], [7.496, 9.898, 23.431], [9.613, 4.4, 15.574], [0.999, 9.898, 21.865], [0.261, 1.912, 17.645], [2.428, 3.005, 19.247], [2.254, 2.896, 23.446], [5.158, 2.854, 18.147], [10.087, 4.645, 22.349], [7.074, 5.14, 16.0], [7.495, 6.398, 23.433], [2.254, 9.897, 23.447], [8.972, 9.896, 22.049], [10.328, 8.083, 20.133], [8.771, 2.973, 19.044], [6.247, 2.896, 21.843], [3.614, 1.336, 18.596], [3.154, 1.354, 16.696], [10.255, 1.095, 20.18], [7.495, 2.894, 23.432], [3.403, 8.147, 23.862], [4.834, 4.65, 22.327], [5.11, 4.932, 16.226], [6.255, 6.527, 19.551], [1.0, 2.892, 21.864], [3.718, 2.899, 22.047], [0.136, 6.351, 19.058], [8.543, 4.411, 17.362], [1.288, 4.681, 12.436], [4.833, 8.151, 22.325], [4.835, 1.15, 22.326], [7.154, 8.252, 18.835], [0.959, 8.149, 23.823], [8.641, 4.644, 23.864], [4.216, 6.406, 15.368], [10.088, 8.148, 22.348], [7.111, 4.722, 19.043], [2.261, 10.302, 18.782], [0.499, 7.354, 17.183], [0.959, 1.149, 23.823], [8.645, 1.144, 23.865], [7.698, 2.506, 16.881], [8.973, 6.397, 22.054], [3.402, 4.649, 23.861], [5.082, 10.459, 17.979], [4.955, 4.634, 20.269], [3.993, 1.539, 13.065], [5.969, 1.322, 16.395], [8.132, 7.654, 14.953], [0.236, 4.492, 17.95], [1.333, 1.309, 12.557], [1.481, 10.48, 16.439], [1.146, 3.531, 16.19], [3.081, 4.602, 16.971], [7.704, 10.383, 16.803], [2.585, 6.815, 12.897], [10.085, 9.879, 17.943], [0.316, 9.977, 14.293], [8.665, 8.32, 17.071], [3.875, 8.179, 14.09], [2.239, 6.328, 18.802], [3.516, 4.911, 11.571], [0.65, 8.79, 12.455], [8.826, 6.343, 18.127], [8.668, 5.553, 14.058]]}, "structure_after_r2SCAN": {"cell_angstrom": [10.5, 10.5, 29.0], "elements": "Si Si Si O O Si O Si O O O O O Si O Si O Si O O O Si O O Si O O O O O Si Si Si O Si Si O Si O O O O Si O Si O O O O O Si Si O O O Si Si O O O Si O O Si O O O O O O O O Hf O O O Hf O O O O O O O O O O O Hf Hf O O O O Hf O Hf Hf Hf Hf Hf O O O O Hf O Hf O Hf Hf O O O O Hf O O Hf O Hf Hf Hf O O Hf Hf O Hf Hf O O O O Hf O O O O O O O O O O O Gd O O O Y Y O O O O O Gd Y O Gd Y O Gd", "tags": "10000010011110101010001000001111110011000001101000111111111011110110100012221221221222211111122111212121121212221121112221122111221221211122122111111111111111111111", "positions_angstrom": [[1.238, 5.94, 13.423], [4.351, 6.326, 8.717], [2.448, 8.462, 7.868], [2.838, 4.144, 6.028], [7.627, 9.33, 5.17], [5.653, 1.527, 7.617], [4.841, 0.99, 8.895], [7.677, 0.293, 5.865], [6.146, 0.677, 6.298], [1.047, 1.669, 14.9], [9.905, 7.944, 10.398], [4.011, 6.391, 10.271], [2.765, 9.66, 12.784], [7.079, 5.138, 5.97], [9.111, 1.119, 9.543], [1.261, 4.443, 6.278], [4.828, 3.05, 15.024], [0.442, 7.311, 6.219], [9.288, 1.683, 13.57], [1.574, 8.473, 6.485], [0.241, 3.421, 5.477], [9.214, 2.897, 5.793], [9.153, 4.662, 11.92], [8.537, 1.519, 5.134], [8.112, 7.9, 5.8], [5.745, 7.101, 8.559], [7.882, 7.853, 7.421], [10.353, 6.924, 7.67], [0.272, 3.26, 10.153], [-0.102, 6.816, 13.332], [0.29, 7.115, 9.254], [8.614, 0.188, 10.739], [8.306, 7.934, 10.75], [0.523, 5.792, 10.152], [7.291, 6.694, 8.41], [4.309, 4.074, 6.706], [7.933, 10.016, 13.769], [7.421, 8.494, 13.702], [3.362, 9.729, 8.216], [4.557, 2.524, 7.019], [8.149, 4.062, 5.409], [8.451, 0.153, 7.282], [8.473, 1.536, 8.151], [7.757, 9.364, 10.242], [3.247, 0.688, 9.025], [7.405, 5.312, 7.562], [1.497, 8.203, 9.191], [3.285, 7.091, 7.782], [7.002, 2.208, 8.221], [9.685, 7.836, 5.366], [7.85, 1.018, 13.202], [0.022, 4.537, 11.133], [7.88, 6.633, 9.893], [5.245, 3.889, 12.557], [7.573, 1.076, 11.621], [0.28, 0.992, 13.66], [2.824, 0.672, 12.191], [9.814, 10.193, 11.662], [3.015, 0.496, 10.606], [4.376, 4.826, 8.141], [5.127, 2.608, 13.481], [7.967, 7.709, 12.32], [2.765, 3.746, 9.981], [1.536, 3.28, 9.077], [0.984, 4.418, 7.898], [2.077, 1.769, 8.52], [6.511, 1.713, 13.85], [9.368, 2.627, 7.391], [5.84, 8.54, 13.708], [7.318, 6.586, 5.236], [1.026, 5.926, 5.64], [5.529, 4.662, 5.781], [0.522, 9.722, 19.518], [3.6, 6.251, 21.812], [6.088, 1.005, 23.571], [3.6, 9.751, 21.813], [6.487, 2.751, 19.483], [6.13, 6.252, 21.614], [0.883, 6.247, 21.635], [4.872, 5.867, 17.845], [6.087, 4.503, 23.568], [3.288, 0.997, 23.632], [4.86, 1.025, 20.034], [8.527, 7.999, 23.634], [0.842, 4.498, 23.591], [6.088, 8.008, 23.564], [8.857, 2.744, 21.819], [1.55, 5.526, 14.947], [6.016, 9.664, 19.417], [2.311, 6.621, 16.559], [4.933, 7.978, 20.001], [10.212, 4.593, 20.114], [2.652, 8.439, 15.813], [6.129, 9.758, 21.61], [2.139, 6.248, 23.214], [7.31, 0.801, 19.26], [3.432, 4.473, 18.696], [8.729, 1.01, 17.771], [9.975, 0.996, 22.114], [0.244, 2.853, 19.3], [7.38, 9.749, 23.199], [9.544, 4.311, 15.413], [0.884, 9.749, 21.633], [0.157, 1.798, 17.417], [2.333, 2.797, 19.009], [2.139, 2.747, 23.214], [5.018, 2.749, 18.006], [9.972, 4.496, 22.117], [7.029, 5.05, 15.849], [7.38, 6.249, 23.201], [2.139, 9.748, 23.215], [8.857, 9.747, 21.817], [10.232, 7.944, 19.92], [8.694, 2.847, 18.849], [6.132, 2.747, 21.611], [3.552, 1.13, 18.425], [3.235, 1.104, 16.499], [10.157, 0.946, 19.959], [7.38, 2.746, 23.2], [3.287, 7.998, 23.63], [4.718, 4.501, 22.095], [5.068, 4.837, 16.032], [6.122, 6.37, 19.381], [0.884, 2.743, 21.632], [3.603, 2.75, 21.815], [0.136, 6.178, 18.938], [8.482, 4.291, 17.207], [1.208, 4.628, 12.39], [4.718, 8.002, 22.093], [4.72, 1.001, 22.094], [7.09, 8.06, 18.707], [0.843, 8.0, 23.591], [8.526, 4.496, 23.632], [4.2, 6.266, 15.11], [9.973, 7.999, 22.116], [7.017, 4.594, 18.832], [2.165, 10.179, 18.614], [0.535, 7.241, 17.118], [0.844, 1.0, 23.591], [8.53, 0.995, 23.633], [7.573, 2.388, 16.735], [8.857, 6.248, 21.822], [3.286, 4.5, 23.629], [5.016, 10.263, 17.84], [4.88, 4.505, 20.058], [3.993, 1.561, 12.91], [5.839, 1.14, 16.222], [8.086, 7.58, 14.859], [0.17, 4.347, 17.784], [1.327, 1.286, 12.421], [1.437, 10.37, 16.267], [1.053, 3.478, 15.995], [3.04, 4.473, 16.726], [7.604, 10.226, 16.695], [2.427, 6.85, 12.778], [10.032, 9.785, 17.743], [0.321, 9.922, 14.166], [8.649, 8.16, 16.977], [3.836, 8.119, 13.99], [2.21, 6.05, 18.668], [3.502, 4.868, 11.572], [0.697, 8.717, 12.349], [8.835, 6.165, 17.985], [8.526, 5.459, 13.919]]}, "run_times": ["melt and quench of 2 cells with the learned potential PET-MAD, 64 runs (164 atoms): 1,919 to 4,267 s each on 4 vCPUs (AMD EPYC, Intel Xeon).", "r²SCAN relaxation in VASP, 128 runs (164 atoms): 941 to 3,904 s each on 16 vCPUs (AMD EPYC, Intel Xeon).", "HSE06 single point in VASP, 4 runs (164 atoms): 1,253 to 2,311 s each on 16 vCPUs (AMD EPYC, Intel Xeon)."]}